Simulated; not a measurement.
{"formula": "TiTaCo2", "space_group": "Fm-3m", "property": "relaxed structure and formation energy", "method": {"name": "r²SCAN", "program": "dft", "known_error": "On magnetic metals in our tests, it missed measured formation enthalpies by 0.08 eV per atom and volumes by 2% on average. Its competing phases and elements may have used any of our builds. Put on one zero, their energies agreed within 0.13 meV per atom in nine of ten, but about one magnetic run in fifty ended in another state."}, "notes": ["A learned potential took the relaxation's first steps, and DFT finished it. No distortion of lower symmetry was looked for, except any that an order of spins or orbitals brings, so the crystal may be unstable against one.", "The values with spin–orbit coupling rest on a further run, with no atom moved and the spins started along c. All the others leave it out.", "The hull is built from a list of measured and predicted phases of these elements, in the same method. Most of those were relaxed by a learned potential and then loosely by DFT, which in a few left the potential's cell as it was.", "In our tests the cohesive energies of 22 transition metals missed by 0.4 eV per atom on average, and a compound carries its elements' errors in proportion.", "The states at the Fermi level are averaged over about 0.1 eV.", "The formation energy is relative to ω-Ti (lower in r²SCAN than its usual form), bcc Ta and ferromagnetic fcc Co (lower in r²SCAN than its usual form).", "Our list of phases has no other structure of this formula, so none was compared.", "r²SCAN puts the magnetic metals Cr, Fe and Co too low in energy beside many of their compounds, so one that has been made can seem unstable, most of all where that element is among its competing phases. In our tests, the formation energies of CoSb, Co₂P, Zr₂Co, HfCo₂, FeGe, FeSi and Cr₃Si lay about 0.1 to 0.2 eV per atom above measured ones, but those of Pt's alloys with Cr or Fe (CrPt₃, FePt, FePt₃ and Fe₃Pt) lay about as far below.", "r²SCAN can give a metal moments that are too large, or that the real one lacks, and can choose the wrong order."], "values": {"formation_energy_eV_per_atom": -0.288, "energy_above_hull_meV_per_atom": 19, "cohesive_energy_eV_per_atom": 5.81, "band_gap_eV": 0.0, "states_at_fermi_level_per_eV_per_atom": 0.87, "unenhanced_sommerfeld_coefficient_mJ_per_K2_per_mol_of_atoms": 2.05, "density_g_per_cm3": 10.36, "volume_Å3_per_atom": 13.89, "magnetic_order": "ferromagnetic", "kind_of_order_is_decided_in_this_method": true, "net_moment_μB_per_formula_unit": 2.86, "formation_energy_with_spin_orbit_eV_per_atom": -0.292, "band_gap_with_spin_orbit_eV": 0.0, "states_at_fermi_level_with_spin_orbit_per_eV_per_atom": 0.88, "dimensions_of_bonding": 3, "is_polar": false, "nearest_neighbours_Å": {"Ta–Co": 2.62, "Ti–Co": 2.62}, "neighbours": {"Ti": "8 Co at 2.62 Å and 6 Ta at 3.03 Å", "Ta": "8 Co at 2.62 Å and 6 Ti at 3.03 Å", "Co": "4 Ti at 2.62 Å, 4 Ta at 2.62 Å and 6 Co at 3.03 Å"}, "lowest_mixture_of_other_formulas": [{"formula": "TaCo", "space_group": "Pm-3m", "share_of_atoms": 0.5, "formation_energy_eV_per_atom": -0.207, "structure_is_from": "the Materials Project"}, {"formula": "TiCo", "space_group": "Pm-3m", "share_of_atoms": 0.5, "formation_energy_eV_per_atom": -0.408, "structure_is_from": "the Materials Project"}], "energy_above_that_mixture_meV_per_atom": 19}, "structure": {"cell": {"a": 6.058}, "sites": [["Ti", "4a", 0, 0, 0], ["Ta", "4b", 0.5, 0.5, 0.5], ["Co", "8c", 0.25, 0.25, 0.25]], "relaxed_in": "r²SCAN", "before_relaxation": {"source": "a calculated one from the Alexandria database", "space_group": "Pmmn", "origin_choice": 2, "cell": {"a": 4.217, "b": 5.672, "c": 4.589}, "sites": [["Ti", "2a", 0.25, 0.25, 0.2403], ["Ta", "2b", 0.25, 0.75, 0.2211], ["Co", "4e", 0.25, 0.502, 0.6977]]}}, "notes_on_the_results": {"notes": ["The crystal's relaxation began in space group Pmmn with 8 atoms in the primitive cell, and ended within 0.03 Å of the higher symmetry of space group Fm-3m.", "The relaxed crystal is itself among the listed phases, one built by analogy."]}, "run_times": {"relaxation_and_ground_state": ["The learned potential PET-OMat, first guess at the structure, which DFT may not use (8 atoms): 6 s on 4 vCPUs (AMD EPYC).", "r²SCAN single point, 11 runs: from 11 s (8 atoms, 280 k-points, light settings) to 71 s (16 atoms, 128 k-points, spin-polarised, light settings) on 4 vCPUs (Intel Xeon), summing to 5.3 min.", "r²SCAN single point, 8 runs (16 atoms, spin-polarised): from 7 s (128 k-points, light settings) to 40 s (384 k-points) on 16 vCPUs, summing to 2.1 min.", "r²SCAN relaxation, 10 runs (spin-polarised): from 15 s (8 atoms, 350 k-points, 3 steps) to 1.9 min (16 atoms, 384 k-points, 4 steps) on 16 vCPUs, summing to 8.6 min.", "r²SCAN single point with band energies (4 atoms, 16×16×16 k-mesh, bands at 307 k-points, spin-polarised): 17 s on 16 vCPUs (Intel Xeon).", "r²SCAN single point with density of states (4 atoms, 14×14×14 k-mesh, spin-polarised): 30 s on 4 vCPUs (Intel Xeon).", "r²SCAN+SOC single point with density of states (4 atoms, 14×14×14 k-mesh): 38 s on 16 vCPUs (Intel Xeon).", "Together these used 3.5 vCPU-hours."]}}